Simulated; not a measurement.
{"formula": "Y2GaSn2", "space_group": "C2/m", "property": "Mössbauer parameters", "of": {"nucleus": "119Sn"}, "method": {"name": "r²SCAN", "program": "dft", "known_error": "In our tests its isomer shifts missed 27 measured ones by 0.12 mm/s on average, and its splittings were typically a quarter off, and too large for tin(II)."}, "notes": ["The parameters are for atoms at rest. Velocities are for the γ ray of 23.87 keV. The splitting has the sign of eQVzz, for the excited level's tabulated quadrupole moment Q of −132 mb (Stone, IAEA, INDC(NDS)-0833, 2021). A site's number counts its element's sites in the structure's order.", "The isomer shift is against CaSnO₃ or SnO₂, from the density at the nucleus by a straight line that is fitted to the measured shifts of 27 sites. How well it ranks similar crystals hasn't been tested.", "Spin–orbit coupling is left out, which can move the gradients at and beside Sn. In our tests it moved some heavy elements' by next to nothing, and Bi's in Bi₂Se₃ by over half."], "values": {"sites": {"Sn1": {"isomer_shift_mm_per_s": 1.9, "quadrupole_splitting_mm_per_s": -0.75, "Vzz_1e21_V_per_m2": 8.84, "asymmetry": 0.41, "Vzz_axis": "at 78° to its shortest bond (to Ga)"}, "Sn2": {"isomer_shift_mm_per_s": 1.85, "quadrupole_splitting_mm_per_s": 1.04, "Vzz_1e21_V_per_m2": -11.9, "asymmetry": 0.58, "Vzz_axis": "along b"}}, "mean_isomer_shift_mm_per_s": 1.88}, "structure": {"cell": {"a": 11.494, "b": 4.38, "c": 11.387, "beta": 117.05}, "sites": [["Y", "4i", 0.0909, 0, 0.4032], ["Y", "4i", 0.3015, 0, 0.8391], ["Ga", "4i", 0.4705, 0, 0.2177], ["Sn", "4i", 0.0801, 0, 0.9335], ["Sn", "4i", 0.3509, 0, 0.3772]], "relaxed_in": "r²SCAN", "starting_structure": "a guess, made by putting other elements into a known structure and scaling its cell"}, "ground_state": {"method": "r²SCAN", "program": "dft", "energy_above_hull_meV_per_atom": 83, "magnetic_order": "none"}, "notes_on_the_results": {"notes": ["By Löwdin's projections, Sn1's valence shell holds 1.28 s and 2.84 p electrons, of which the p orbital along the axis of Vzz holds 0.89 electrons, and the two across it 0.98 each on average; Sn2's valence shell holds 1.32 s and 3.04 p electrons, of which the p orbital along the axis of Vzz holds 1.13 electrons, and the two across it 0.96 each on average. These counts move charge from anions to cations, so they compare only between sites with like neighbours, and to about 0.03 electron. In our tests an imbalance of under 0.2 electron followed the gradient poorly. In a few test crystals an s electron was worth about +3.6 mm/s of shift, and a p electron −0.4."]}, "run_times": {"this_property": ["r²SCAN single point with electric field gradients, 2 runs (10 atoms): 24 s (960 k-points) and 36 s (1,680 k-points) on 16 vCPUs (AMD EPYC).", "r²SCAN single point (10 atoms, 450 k-points): 15 s on 16 vCPUs (AMD EPYC).", "Together these used 20 vCPU-minutes."]}}